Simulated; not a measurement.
{"formula": "BaAuInSn2", "space_group": "Imm2", "property": "electric field gradients and quadrupole couplings", "method": {"name": "r²SCAN", "program": "dft", "known_error": "These runs use's own PAW data, which differ from the ground state's."}, "notes": ["The gradients are for atoms at rest. Vzz is the tensor's principal value of largest size. A coupling is the size of eQVzz/h, for the isotope's tabulated quadrupole moment Q (Stone, IAEA, INDC(NDS)-0833, 2021). A site's number counts its element's sites in the structure's order.", "Spin–orbit coupling is left out, which can move the gradients at and beside Au, In and Sn. In our tests it moved some heavy elements' by next to nothing, and Bi's in Bi₂Se₃ by over half."], "caution": "Some of these results are doubtful; see the notes after them.", "structure": {"cell": {"a": 4.902, "b": 5.038, "c": 11.487}, "sites": [["Ba", "2a", 0, 0, 0], ["Au", "2a", 0, 0, 0.3638], ["In", "2b", 0, 0.5, 0.2561], ["Sn", "2a", 0, 0, 0.6006], ["Sn", "2b", 0, 0.5, 0.7495]], "relaxed_in": "r²SCAN", "starting_structure": "a calculated one from the Alexandria database"}, "values": {"sites": {"Ba": {"Vzz_1e21_V_per_m2": 3.54, "asymmetry": 0.36, "isotope": "137Ba", "quadrupole_coupling_size_MHz": 20.2, "highest_NQR_line_MHz": 10.3}, "Au": {"Vzz_1e21_V_per_m2": -2.82, "asymmetry": 0.85, "Vzz_axis": "along c (towards a neighbouring Sn)", "isotope": "197Au", "quadrupole_coupling_size_MHz": 37.4, "highest_NQR_line_MHz": 20.8}, "In": {"Vzz_1e21_V_per_m2": 8.38, "asymmetry": 0.7, "isotope": "115In", "quadrupole_coupling_size_MHz": 156, "highest_NQR_line_MHz": 25.0}, "Sn1": {"Vzz_1e21_V_per_m2": 8.52, "asymmetry": 0.23}, "Sn2": {"Vzz_1e21_V_per_m2": 15.6, "asymmetry": 0.58}}}, "ground_state": {"method": "r²SCAN", "program": "dft", "energy_above_hull_meV_per_atom": 1, "magnetic_order": "none"}, "notes_on_the_results": {"notes": ["At Au, a coarser mesh of k-points changes the gradient by 11%.", "By Löwdin's projections in the DFT code, Au's d orbitals hold 9.62 electrons, and dxy + dx²−y² − (dxz + dyz)/2 − dz² is −0.02, with z along the axis of Vzz. These counts move charge from anions to cations, so they compare only between sites with like neighbours, and to about 0.03 electron. A positive imbalance makes Vzz more positive, but uneven p orbitals, which aren't counted, often outweigh it.", "The gradient at Au is less sure than the known error says. Those of linear gold(I) were 11 to 38% too small, and those of square-planar gold(III) up to 1.9 mm/s off, most of all where the measured one is near zero.", "At Ba, In, Sn1 and Sn2, a coarser mesh of k-points may change the gradient by up to a quarter, or by 0.04 × 10²¹ V/m² where it is small.", "Where the asymmetry is near 1, Vzz's sign and axis say little."]}, "run_times": {"this_property": ["r²SCAN single point with electric field gradients (5 atoms, 3,087 k-points): 3.0 min on 4 vCPUs (Intel Xeon).", "r²SCAN single point with electric field gradients on a coarser k-mesh as a check (5 atoms, 1,600 k-points): 28 s on 4 vCPUs (Intel Xeon).", "r²SCAN single point (5 atoms, 600 k-points): 28 s on 4 vCPUs (AMD EPYC).", "Together these used 16 vCPU-minutes."]}}